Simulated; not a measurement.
{"formula": "PbSO3", "space_group": "P2_1/m", "property": "refractive index and optical absorption", "method": {"name": "r²SCAN with spin–orbit coupling, by independent particles, with the shift that would give HSE06's gap without the coupling, and without excitons, local fields or phonons", "program": "dft", "known_error": "In our tests it missed 15 measured gaps of compounds of Tl, Pb or Bi by 0.4 eV on average, mostly too low, and eight refractive indices were 4% too high."}, "notes": ["Each transition is smeared by 0.1 eV, which limits how well an onset is placed.", "The remaining notes are on the crystal's structure and ground state.", "The gap in r²SCAN is typically 20 to 30% too narrow, by our tests.", "With spin–orbit coupling a gap in r²SCAN is usually too narrow, so it needn't be nearer the real one than the gap without."], "structure": {"cell": {"a": 4.514, "b": 5.345, "c": 6.351, "beta": 105.86}, "sites": [["Pb", "2e", 0.1439, 0.25, 0.2777], ["S", "2e", 0.412, 0.25, 0.8262], ["O", "2e", 0.7625, 0.25, 0.8665], ["O", "4f", 0.301, 0.0243, 0.6743]], "relaxed_in": "r²SCAN", "starting_structure": "a measured one from the Crystallography Open Database"}, "values": {"refractive_index_at_long_wavelengths": 2.08, "electronic_permittivity": 4.32, "refractive_index_at_589_nm": 2.14, "refractive_index_at_589_nm_by_polarisation": {"along b": 2.12, "along a": 2.14, "perpendicular to the ab plane": 2.18}, "birefringence_at_long_wavelengths": 0.04, "birefringence_at_589_nm": 0.059, "abbe_number": 22, "onset_of_direct_absorption_at_1_per_μm_eV": 3.86, "onset_above_band_gap_eV": 0.0, "onset_of_direct_absorption_at_10_per_μm_eV": 4.3, "direct_absorption_at_589_nm_per_μm": 0, "efficiency_of_an_ideal_solar_cell_0.5_μm_thick_by_direct_absorption_percent": 0.1}, "measured": ["The measured refractive index is about 2.052, for sodium light, a mean of the three principal indices, by immersion in liquids, on natural crystals (Paar et al., Mineralogical Magazine, 1984).", "The measured refractive index is about 2.04, for light polarised along b, for sodium light, on a natural crystal (Paar et al., Mineralogical Magazine, 1984). In this crystal's measurements, a, b and c should be those of about 4.50, 5.33 and 6.41 Å. They haven't been renamed to suit the calculated cell, which may name its axes otherwise, as may the papers.", "An index that is measured with visible or near-infrared light lies above its long-wavelength limit, and the more so the nearer the light is to the gap."], "ground_state": {"method": "r²SCAN", "program": "dft", "energy_above_hull_meV_per_atom": 100, "magnetic_order": "none"}, "notes_on_the_results": {"notes": ["Every transition is moved up by 0.70 eV, which without the coupling would make the least direct gap 4.44 eV, as in HSE06. The coupling narrows r²SCAN's least direct gap by 0.58 eV, to 3.16 eV, which the shift makes 3.86 eV. It narrows r²SCAN's band gap by 0.58 eV, and the same change turns the 4.44 eV in HSE06 into 3.86 eV.", "Some polarisation reaches 1 per μm at 3.86 eV, and at 4.18 eV all of them do, a spread of 0.32 eV. The first polarisation lies at 9° from c and the last at 27° from a, 88° apart.", "Up to 11 eV, the mean ε₂, smoothed, has peaks of 2.6 at 5.0 eV, 5.4 at 6.6 eV and 5.5 at 8.0 eV.", "Without the coupling, by the same functional and shift, absorption would reach 1 per μm at 4.44 eV, which is at its band gap of 4.44 eV; the spread between polarisations would be 0.57 eV; the index at 589 nm would be 2.09; the Abbe number would be 28.4; a film's efficiency would be 0.0%."]}, "run_times": {"this_property": ["r²SCAN single point, 2 runs (10 atoms): 5 s (60 k-points) and 11 s (240 k-points) on 4 vCPUs (AMD EPYC).", "HSE06 single point with band energies (10 atoms, 36 k-points, bands at 6 k-points): 13 s on 16 vCPUs (AMD EPYC).", "r²SCAN+SOC single point with band energies (10 atoms, 60 k-points, with a search for the band edges over many further k-points): 11 s on 16 vCPUs (AMD EPYC).", "r²SCAN+SOC single point with independent-particle optics (10 atoms, 144 k-points, 3,888-point k-mesh for the optics, 64 empty bands): 41 min on 16 vCPUs (AMD EPYC).", "r²SCAN single point with independent-particle optics (10 atoms, 144 k-points, 3,888-point k-mesh for the optics, 32 empty bands): 94 s on 16 vCPUs (AMD EPYC).", "r²SCAN single point with independent-particle optics (10 atoms, 120 k-points, 32 empty bands): 3.5 min on 4 vCPUs (AMD EPYC).", "Together these used 12 vCPU-hours."]}}